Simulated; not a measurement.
{"formula": "BaY2Te4", "space_group": "Cmcm", "property": "phonon spectrum", "method": {"name": "harmonic phonons by finite displacements in r²SCAN+rVV10", "program": "The DFT code for the forces and phonopy 4.13 for the interpolation, with our own scripts for the force constants and sums", "known_error": "In our tests of r²SCAN on insulators without moments, the highest optical frequency at Γ, without any longitudinal shift, was typically 1.3% from the measured one (91 crystals) and the entropy at 298 K 1.2% (62), with nine in ten within about 6 and 4%, but one soft polar mode was 30% too low."}, "notes": ["The force constants are from frozen waves at 6 distinct wavevectors, on a superlattice that is at least 8 Å across.", "The LO–TO splitting is from Born charges and ε∞ found by perturbation theory with r²SCAN.", "The optical frequencies at Γ are without the shift of the longitudinal modes.", "On a superlattice under 10 Å across the displacements may be off by 5% or more, since it has few of the long waves on which they rest.", "The sums over the modes are given whether or not the crystal survives to each temperature, and leave out anharmonicity and thermal expansion.", "An instability between the calculated wavevectors could be missed, as could a weak one to a uniform strain.", "The Debye temperature is that of a Debye spectrum with the same mean frequency, and can lie far from the usual one, which rests on the sound waves.", "The dispersion's lines are in the reciprocal axes of the conventional cell, and run from Γ up to the wave that doubles the primitive cell. A point with * is interpolated, which is least sure for the lowest branches, and can make a real mode imaginary. At ζ = 0 the longitudinal modes have their shift for that direction. On a superlattice under 10 Å across, a low mode with * can be off by half or more, as one was in our test of HfVGe.", "Wavevectors q are in the reciprocal axes of the conventional cell. After ≡ comes the shortest equivalent one.", "The values leave out spin–orbit coupling.", "The remaining notes are on the crystal's structure and ground state.", "Without spin–orbit coupling, a narrow gap in r²SCAN+rVV10 of a compound of Sb, Te, Hg or Tl can be too wide as well as too narrow.", "With spin–orbit coupling a gap in r²SCAN+rVV10 is usually too narrow, so it needn't be nearer the real one than the gap without."], "structure": {"cell": {"a": 4.476, "b": 14.545, "c": 15.217}, "sites": [["Ba", "4c", 0, 0.1104, 0.25], ["Y", "8f", 0, 0.3651, 0.0657], ["Te", "4a", 0, 0, 0], ["Te", "4c", 0, 0.4349, 0.25], ["Te", "8f", 0, 0.2694, 0.6141]], "relaxed_in": "r²SCAN+rVV10", "starting_structure": "a calculated one from the Alexandria database"}, "values": {"has_imaginary_modes": false, "highest_frequency_cm-1": 206, "optical_frequencies_at_gamma_cm-1": [14, 38, 43, 45, 47, 55, 59, 60, 65, 70, 74, 76, 78, 82, 88, 93, 98, 102, 103, 104, 108, 113, 115, 118, 119, 125, 127, 129, 129, 129, 130, 144, 146, 160, 165, 168, 176, 185, 190], "highest_longitudinal_frequency_at_gamma_cm-1": 206, "frequencies_at_zone_boundary_cm-1": {"q = (0, 0, 1/2)": [16, 16, 22, 22, 35, 35, 46, 46, 54, 54, 63, 63, 75, 75, 78, 78, 84, 84, 95, 95, 106, 106, 107, 107, 109, 109, 121, 121, 128, 128, 128, 128, 130, 130, 144, 144, 169, 169, 174, 174, 201, 201], "q = (1, 0, 1/2) ≡ (0, 1, 1/2)": [20, 20, 36, 36, 45, 45, 48, 48, 54, 54, 56, 56, 62, 62, 79, 79, 85, 85, 94, 94, 98, 98, 107, 107, 108, 108, 122, 122, 128, 128, 132, 132, 132, 132, 151, 151, 170, 170, 176, 176, 190, 190], "q = (1, 0, 0) ≡ (0, 1, 0)": [20, 32, 33, 38, 42, 45, 46, 47, 48, 54, 54, 61, 62, 62, 71, 75, 88, 91, 97, 98, 99, 101, 103, 104, 110, 110, 118, 124, 127, 128, 130, 130, 132, 133, 149, 153, 160, 179, 180, 182, 185, 189], "q = (1/2, 1/2, 0)": [37, 38, 48, 49, 51, 54, 55, 57, 61, 62, 75, 79, 81, 85, 86, 86, 88, 90, 98, 99, 102, 102, 104, 105, 109, 113, 119, 126, 128, 129, 135, 135, 136, 138, 145, 147, 155, 157, 169, 169, 174, 179], "q = (1/2, 1/2, 1/2)": [38, 38, 48, 48, 54, 54, 57, 57, 61, 61, 78, 78, 82, 82, 86, 86, 87, 87, 97, 97, 102, 102, 105, 105, 113, 113, 122, 122, 129, 129, 136, 136, 136, 136, 146, 146, 156, 156, 169, 169, 177, 177]}, "dispersion_cm-1": {"(ζ, 0, 0)": {"ζ = 0": [0, 0, 0, 14, 38, 43, 45, 47, 55, 59, 60, 65, 70, 74, 76, 78, 82, 88, 95, 98, 101, 103, 104, 108, 113, 115, 119, 119, 125, 127, 129, 129, 129, 144, 146, 160, 165, 168, 176, 185, 188, 190], "ζ = 1/2*": [37, 39, 49, 50, 52, 53, 53, 57, 63, 63, 73, 78, 78, 79, 85, 89, 89, 96, 96, 99, 102, 103, 104, 106, 107, 115, 119, 125, 128, 129, 135, 135, 137, 138, 144, 145, 156, 158, 169, 174, 175, 175], "ζ = 1": [20, 32, 33, 38, 42, 45, 46, 47, 48, 54, 54, 61, 62, 62, 71, 75, 88, 91, 97, 98, 99, 101, 103, 104, 110, 110, 118, 124, 127, 128, 130, 130, 132, 133, 149, 153, 160, 179, 180, 182, 185, 189]}, "(0, ζ, 0)": {"ζ = 0": [0, 0, 0, 14, 38, 43, 46, 47, 55, 59, 60, 65, 70, 74, 76, 78, 83, 88, 93, 98, 101, 103, 104, 108, 115, 119, 119, 119, 126, 127, 129, 129, 129, 131, 146, 160, 165, 168, 176, 185, 185, 191], "ζ = 1/2*": [20, 27, 30, 33, 37, 39, 44, 44, 44, 57, 58, 61, 66, 70, 70, 82, 87, 92, 92, 98, 100, 103, 103, 108, 109, 113, 117, 123, 127, 128, 130, 130, 131, 132, 148, 157, 159, 176, 177, 184, 187, 188], "ζ = 1": [20, 32, 33, 38, 42, 45, 46, 47, 48, 54, 54, 61, 62, 62, 71, 75, 88, 91, 97, 98, 99, 101, 103, 104, 110, 110, 118, 124, 127, 128, 130, 130, 132, 133, 149, 153, 160, 179, 180, 182, 185, 189]}, "(0, 0, ζ)": {"ζ = 0": [0, 0, 0, 19, 38, 43, 45, 47, 57, 59, 60, 65, 70, 74, 76, 82, 82, 88, 93, 98, 101, 103, 104, 108, 113, 115, 119, 119, 125, 127, 129, 129, 129, 131, 144, 146, 160, 168, 176, 185, 190, 206], "ζ = 1/4*": [9, 11, 18, 19, 31, 43, 46, 48, 54, 58, 60, 63, 74, 75, 75, 80, 82, 88, 94, 97, 104, 104, 105, 108, 110, 113, 120, 120, 126, 127, 128, 129, 130, 130, 143, 145, 163, 169, 175, 179, 195, 205], "ζ = 1/2": [16, 16, 22, 22, 35, 35, 46, 46, 54, 54, 63, 63, 75, 75, 78, 78, 84, 84, 95, 95, 106, 106, 107, 107, 109, 109, 121, 121, 128, 128, 128, 128, 130, 130, 144, 144, 169, 169, 174, 174, 201, 201]}}, "density_of_states": {"bin_width_cm-1": 20, "percent_of_modes": [0, 7, 14, 12, 14, 18, 13, 10, 8, 3, 0]}, "mean_frequency_cm-1": 102, "mean_frequency_by_element_cm-1": {"Ba": 79, "Y": 128, "Te": 95}, "debye_temperature_of_the_mean_frequency_K": 196, "widest_gap_cm-1": 0, "zero_point_energy_meV_per_atom": 19.0, "vibrational_free_energy_meV_per_atom": {"50 K": 17, "100 K": 10, "200 K": -20, "298 K": -62, "600 K": -235, "1000 K": -524}, "vibrational_entropy_J_per_K_mol_atoms": {"50 K": 8.5, "100 K": 20.5, "200 K": 36.0, "298 K": 45.6, "600 K": 62.8, "1000 K": 75.5}, "isochoric_heat_capacity_J_per_K_mol_atoms": {"50 K": 13.2, "100 K": 20.5, "200 K": 23.7, "298 K": 24.4, "600 K": 24.8, "1000 K": 24.9}, "isochoric_specific_heat_at_298_K_J_per_g_K": 0.207, "mean_on_site_force_constant_N_per_m": {"Ba": 59, "Y": 97, "Te": 79}, "rms_displacement_along_one_axis_at_298_K_Å": {"Ba": 0.128, "Y": 0.106, "Te": 0.116}, "rms_displacement_along_one_axis_at_0_K_Å": {"Ba": 0.044, "Y": 0.043, "Te": 0.042}, "rms_displacement_by_axis_at_298_K_Å": {"Ba": {"a": 0.098, "b": 0.134, "c": 0.147}, "Y": {"a": 0.1, "b": 0.108, "c": 0.109}, "Te": {"a": 0.103, "b": 0.117, "c": 0.126}}}, "ground_state": {"method": "r²SCAN+rVV10", "program": "dft", "energy_above_hull_meV_per_atom": 28, "magnetic_order": "none"}, "notes_on_the_results": {"notes": ["The zone's boundary is listed only where a wave doubles the cell. The softest mode there has 64% of its kinetic energy on Te, 22% on Y and 14% on Ba, and moves the atoms mostly along b. Te moves furthest.", "The spectrum has no gap wider than 6 cm⁻¹.", "The remaining notes are on the crystal's structure and ground state.", "The crystal lies 28 meV per atom above another structure of this formula, a measured one (COD 1521658) in space group Pnma."]}, "run_times": {"this_property": ["r²SCAN+rVV10 single point, 63 runs: from 19 s (14 atoms, 128 k-points) to 3.4 min (28 atoms, 64 k-points) on 16 vCPUs, summing to 86 min.", "r²SCAN DFPT permittivity and Born charges with their ground state (14 atoms, 48 k-points, 288-point k-mesh for the density and further k-points of its own for the field's response): 3.5 min on 16 vCPUs (Intel Xeon).", "phonopy, phonon spectrum and thermal properties from given force constants (14 atoms): 2 s on 4 vCPUs (AMD EPYC).", "phonopy, phonon density of states from given force constants (14 atoms): 2 s on 4 vCPUs (AMD EPYC).", "phonopy, phonon dispersion from given force constants (14 atoms): 2 s on 4 vCPUs (AMD EPYC).", "Together these used 24 vCPU-hours."]}}